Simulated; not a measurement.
{"formula": "BaMgPdAu", "space_group": "R3m", "property": "relaxed structure and formation energy", "method": {"name": "r²SCAN", "program": "dft", "known_error": "On alloys and other crystals with few anions or none in our tests, it missed measured formation enthalpies by 0.05 eV per atom and volumes by 1.5% on average. Its competing phases and elements may have used any of our builds. Put on one zero, their energies agreed within 0.13 meV per atom in nine of ten, but about one magnetic run in fifty ended in another state."}, "notes": ["A learned potential took the relaxation's first steps, and DFT finished it. No distortion of lower symmetry was looked for, except any that an order of spins or orbitals brings, so the crystal may be unstable against one.", "The values with spin–orbit coupling rest on a further run, with no atom moved. All the others leave it out.", "The hull is built from a list of measured and predicted phases of these elements, in the same method. Most of those were relaxed by a learned potential and then loosely by DFT, which in a few left the potential's cell as it was.", "In our tests the cohesive energies of 22 transition metals missed by 0.4 eV per atom on average, and a compound carries its elements' errors in proportion.", "The states at the Fermi level are averaged over about 0.1 eV.", "Our list of phases has no other structure of this formula, so none was compared."], "structure": {"cell": {"a": 4.632, "c": 16.822}, "sites": [["Ba", "3a", 0, 0, 0], ["Mg", "3a", 0, 0, 0.496], ["Pd", "3a", 0, 0, 0.802], ["Au", "3a", 0, 0, 0.2007]], "relaxed_in": "r²SCAN", "before_relaxation": {"source": "a calculated one from the Alexandria database", "space_group": "R3m", "cell": {"a": 4.663, "c": 16.926}, "sites": [["Ba", "3a", 0, 0, 0], ["Mg", "3a", 0, 0, 0.4949], ["Pd", "3a", 0, 0, 0.7997], ["Au", "3a", 0, 0, 0.202]]}}, "values": {"formation_energy_eV_per_atom": -0.671, "energy_above_hull_meV_per_atom": 82, "cohesive_energy_eV_per_atom": 3.49, "band_gap_eV": 0.0, "states_at_fermi_level_per_eV_per_atom": 0.28, "unenhanced_sommerfeld_coefficient_mJ_per_K2_per_mol_of_atoms": 0.67, "density_g_per_cm3": 7.41, "volume_Å3_per_atom": 26.05, "magnetic_order": "none", "formation_energy_with_spin_orbit_eV_per_atom": -0.67, "band_gap_with_spin_orbit_eV": 0.0, "states_at_fermi_level_with_spin_orbit_per_eV_per_atom": 0.3, "dimensions_of_bonding": 3, "is_polar": true, "nearest_neighbours_Å": {"Mg–Pd": 2.71, "Mg–Au": 2.75, "Ba–Pd": 3.33}, "neighbours": {"Ba": "4 Pd (1 at 3.33 and 3 at 3.51 Å), 4 Au (1 at 3.38 and 3 at 3.48 Å) and 6 Mg (3 at 3.83 and 3 at 3.92 Å)", "Mg": "3 Pd at 2.71 Å, 3 Au at 2.75 Å and 6 Ba (3 at 3.83 and 3 at 3.92 Å) [icosahedron]", "Pd": "3 Mg at 2.71 Å, 3 Au at 2.89 Å and 4 Ba (1 at 3.33 and 3 at 3.51 Å)", "Au": "3 Mg at 2.75 Å, 3 Pd at 2.89 Å and 4 Ba (1 at 3.38 and 3 at 3.48 Å)"}, "lowest_mixture_of_other_formulas": [{"formula": "BaAu", "space_group": "Pnma", "share_of_atoms": 0.5, "formation_energy_eV_per_atom": -0.789, "structure_is_from": "the Materials Project"}, {"formula": "MgPd", "space_group": "Pm-3m", "share_of_atoms": 0.5, "formation_energy_eV_per_atom": -0.717, "structure_is_from": "the Materials Project"}], "energy_above_that_mixture_meV_per_atom": 82}, "notes_on_the_results": {"notes": ["The formation energy is relative to bcc Ba, hcp Mg, fcc Pd (ferromagnetic in r²SCAN, unlike the real metal; the moments lower that metal by about 10 meV per Pd atom) and fcc Au.", "No lower state came from starting with parallel spins."]}, "run_times": {"relaxation_and_ground_state": ["The learned potential PET-MAD, first guess at the structure, which DFT may not use (4 atoms): 10 s on 4 vCPUs (AMD EPYC).", "r²SCAN single point, 4 runs (4 atoms): from 7 s (108 k-points, spin-polarised) to 18 s (320 k-points, spin-polarised, light settings) on 4 vCPUs, summing to 47 s.", "r²SCAN relaxation (4 atoms, 432 k-points, 5 steps): 19 s on 4 vCPUs (Intel Xeon).", "r²SCAN relaxation (4 atoms, 2,646 k-points, 5 steps): 29 s on 16 vCPUs (AMD EPYC).", "r²SCAN single point with band energies (4 atoms, 500 k-points, bands at 208 k-points): 28 s on 4 vCPUs (Intel Xeon).", "r²SCAN single point with density of states (4 atoms, 1,600 k-points): 25 s on 4 vCPUs (AMD EPYC).", "r²SCAN+SOC single point with density of states (4 atoms, 1,600 k-points): 33 s on 16 vCPUs (AMD EPYC).", "Together these used 25 vCPU-minutes."]}}